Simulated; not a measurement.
{"material": "amorphous SiO₂/largely crystalline HfO₂ with an oxide layer of 50% Ca and 50% Pr", "family": "dipole layers between amorphous silica and largely crystalline hafnia", "design": {"dopant": "Pr", "codopant": "Ca", "share": 50}, "added_cations_1e14_per_cm2": {"Ca": 3.63, "Pr": 3.63}, "method": "Learned potentials made this structure. NEP89 quenched the two films, and PET-MAD relaxed them, and then, with every mass set to 25 u, melted the middle of the stack at 5000 K, held it at 3200 K for 4.5 ps, cooled it to 1400 K in 9 ps and then to 100 K, and relaxed it. r²SCAN in our DFT code at 500 eV (PAW, Γ point, dipole correction) then relaxed it for up to 12 steps, towards 0.12 eV/Å. Atoms tagged 0 stayed where the potentials put them, and those tagged 2 moved as one body. The undoped stacks' and crystalline oxides' values were calculated beforehand in our DFT code, with the same PAW files. A threshold shift is the vacuum step of a blank, which is the same stack with a layer of HfO₂, less this stack's. The learned potential is poor for open 4f shells, so it melted La in place of Pr, and only the DFT relaxation tells the two apart. There Pr is trivalent, with its 4f electrons held in the core, so their levels are left out of the gap.", "check_against_measurements": "This method missed its check: for six elements, differences between mean shifts were 0.32 V off, where 0.25 was allowed and predicting no change gives 0.44. That supports a large change's direction, and not its size. The other quantities are unchecked. No measured shift was compared for Ca. No measured shift was compared for Pr.", "limits": "There is no silicon channel, gate metal or fixed charge, and the layer was put at the interface by hand. The potentials have no explicit long-range electrostatics. PET-MAD's energies favour large dipoles more than r²SCAN's do, so it probably exaggerates differences between layers. The slab's free faces can set its gap. The melt's height is fixed by an assumed volume for each oxide, which the added thickness mostly repeats.", "note": "This is one small glass. Its step scatters from glass to glass by 0.6 to 1.2 V, depending on the layer, so only the mean of many is a prediction. A state's shares are as our DFT code divides it among the atoms, and another division would give other shares.", "caution": "Some of these results are doubtful; see the notes after them.", "zero_of_the_shifts": "The blank only adds HfO₂ to HfO₂, which should shift nothing, yet its vacuum step lies 0.26 ± 0.05 V from that of the stack with no layer, for an unknown cause. So the zero of these shifts is unsure by about that much, and those from the blank were mostly more negative than the measured ones.", "threshold_shift_of_all_cells_V": {"mean": -0.807, "standard_error": 0.086, "cells": 125, "mean_from_the_stack_with_no_layer": -0.549}, "r2SCAN": {"vacuum_step_hafnia_less_silica_eV": -1.026, "slab_gap_eV": 4.344, "highest_filled_state_shares": {"O": 0.95, "Si": 0.0, "Hf": 0.04, "Pr": 0.01, "Ca": 0.0}, "lowest_empty_state_shares": {"O": 0.43, "Si": 0.01, "Hf": 0.46, "Pr": 0.09, "Ca": 0.02}, "threshold_shift_V": -0.325, "largest_force_left_eV_per_angstrom": 0.1, "dopants": {"Ca": {"effective_coordination_number": 4.55, "oxygen_bond_angstrom": 2.373, "share_of_its_oxygens_on_Si": 0.76, "share_of_its_oxygens_on_Hf": 0.41}, "Pr": {"effective_coordination_number": 5.03, "oxygen_bond_angstrom": 2.405, "share_of_its_oxygens_on_Si": 0.39, "share_of_its_oxygens_on_Hf": 0.78}}, "Si_O_Si_bridges": 39, "oxygens_on_one_Si": 19, "O_O_bonds": 0}, "structure_from_the_learned_potentials": {"cell_angstrom": [10.5, 10.5, 29.0], "elements": "O O O O Si O O Si O Si O Si O O O O O Si Si O O Si Si Si O Si O O O Si O O O Si Si O O O Si O Si O O Si O Si O O Si O O O O O Si O O O O O O Si O Si Si O O O Si O O Si O O Hf O O O O O Hf O Hf Hf O O O Hf Hf O Hf Hf O O Hf Hf O O O O O O O O O Hf O O Hf Hf O O O O O O O Hf O O O Hf Hf Hf O Hf Hf O O O Hf O O O Hf O O O Hf O Hf O Hf O Pr O O Ca O Ca O Ca O Pr O O O O Pr Ca O Pr", "tags": "111010101100111010101010011111110101000001110000000000011001110011110001112212122212112122222111111122121221212212112121112111222212211221112122111111111111111111", "positions_angstrom": [[2.98, 5.159, 11.707], [7.736, 8.11, 9.802], [10.431, 6.86, 11.165], [5.884, 2.443, 5.538], [1.651, 9.148, 14.507], [0.564, 1.267, 5.453], [9.077, 6.282, 14.233], [8.22, 1.629, 8.338], [8.888, 5.929, 9.198], [3.212, 5.911, 10.335], [4.979, 0.571, 7.304], [3.121, 4.092, 7.721], [8.65, 5.156, 11.856], [2.956, 8.997, 9.458], [9.907, 2.894, 14.864], [8.508, 2.124, 5.299], [8.529, 9.824, 11.529], [9.2, 8.319, 5.916], [2.716, 7.784, 8.424], [8.0, 7.351, 5.31], [5.696, 1.062, 9.826], [5.835, 0.018, 8.557], [0.597, 3.19, 15.889], [1.862, 1.843, 8.816], [3.276, 1.653, 5.67], [4.491, 8.872, 10.451], [8.543, 2.146, 9.835], [3.544, 4.833, 9.126], [7.575, 7.488, 12.45], [5.882, 1.668, 17.153], [9.627, 2.343, 12.094], [2.02, 6.709, 9.461], [7.012, 6.582, 7.586], [9.628, 5.609, 10.584], [3.934, 6.487, 6.208], [3.914, 5.456, 19.772], [9.583, 1.3, 7.535], [5.411, 6.386, 5.514], [4.66, 1.943, 6.488], [0.157, 7.94, 5.266], [6.974, 6.236, 5.985], [3.248, 9.464, 14.837], [0.047, 2.719, 17.331], [9.976, 2.608, 10.578], [1.915, 0.639, 7.724], [9.534, 1.0, 5.932], [1.792, 3.168, 7.853], [2.84, 7.321, 5.349], [8.152, 7.243, 8.547], [7.395, 0.229, 8.15], [2.162, 9.77, 5.463], [4.149, 7.168, 7.65], [7.429, 4.682, 5.667], [3.195, 5.057, 6.433], [1.643, 8.293, 5.846], [0.937, 10.368, 15.368], [4.27, 7.202, 10.65], [9.048, 9.944, 5.664], [7.467, 2.858, 7.58], [1.211, 4.719, 15.529], [10.421, 4.175, 10.37], [7.954, 6.059, 13.066], [4.41, 3.12, 7.577], [1.981, 0.748, 6.078], [4.337, 1.275, 10.783], [3.143, 1.877, 9.822], [5.371, 9.092, 9.031], [3.859, 10.272, 11.213], [7.337, 3.072, 5.972], [9.196, 7.953, 7.518], [1.437, 8.235, 7.443], [7.447, 8.645, 11.32], [9.213, 9.13, 17.665], [2.557, 9.498, 17.567], [2.198, 0.444, 23.306], [0.445, 6.843, 23.73], [2.138, 7.038, 18.633], [2.201, 9.691, 21.722], [6.717, 5.19, 13.608], [5.699, 9.698, 21.718], [9.197, 0.446, 23.304], [5.698, 7.171, 21.919], [9.414, 9.966, 19.467], [5.698, 0.448, 23.302], [1.271, 9.138, 12.942], [2.061, 2.428, 15.53], [5.698, 1.921, 21.912], [9.117, 7.855, 15.724], [7.449, 8.285, 22.202], [7.449, 4.403, 23.675], [5.698, 5.698, 23.307], [0.45, 3.031, 22.204], [3.949, 4.402, 23.678], [0.809, 3.09, 20.049], [9.374, 3.302, 19.004], [2.389, 1.716, 19.556], [7.405, 7.09, 16.284], [3.719, 6.062, 16.662], [1.127, 7.752, 15.209], [4.673, 3.919, 15.103], [0.448, 4.401, 23.675], [9.199, 7.166, 21.909], [2.987, 1.95, 17.706], [7.451, 6.845, 23.729], [7.482, 8.84, 19.988], [7.449, 3.035, 22.201], [2.198, 7.164, 21.916], [8.048, 9.49, 15.174], [3.947, 8.283, 22.206], [3.413, 3.719, 16.558], [7.448, 9.653, 23.677], [0.447, 9.65, 23.672], [0.931, 0.284, 19.409], [2.198, 1.914, 21.914], [2.047, 4.534, 17.905], [3.67, 0.18, 19.781], [3.946, 6.844, 23.734], [5.581, 4.122, 19.602], [9.199, 1.917, 21.914], [5.277, 3.207, 17.632], [3.933, 2.961, 20.139], [1.759, 5.147, 19.736], [3.948, 3.034, 22.204], [4.37, 6.854, 18.426], [7.424, 3.379, 20.044], [2.152, 9.098, 19.466], [2.198, 5.694, 23.307], [5.698, 4.449, 21.72], [3.947, 1.594, 23.73], [3.949, 9.652, 23.679], [2.748, 0.439, 16.267], [7.447, 1.595, 23.727], [9.196, 9.694, 21.719], [6.158, 0.808, 18.493], [5.56, 9.752, 19.556], [9.199, 4.444, 21.718], [0.448, 1.592, 23.733], [0.3, 8.41, 20.088], [1.544, 6.39, 16.697], [10.13, 6.691, 17.072], [9.198, 5.697, 23.301], [5.903, 9.08, 11.463], [0.449, 8.28, 22.201], [2.2, 4.443, 21.722], [6.947, 4.552, 15.978], [8.409, 4.488, 17.746], [5.435, 8.58, 17.872], [9.175, 0.859, 16.318], [4.05, 8.245, 20.045], [4.652, 4.225, 12.895], [8.968, 1.298, 18.904], [7.443, 1.294, 11.775], [4.953, 2.19, 11.947], [0.605, 8.965, 10.925], [10.308, 5.347, 19.485], [0.602, 1.669, 9.849], [4.865, 0.748, 16.215], [6.121, 5.788, 18.571], [5.907, 8.975, 15.654], [10.455, 4.26, 13.25], [7.178, 2.05, 16.282], [8.558, 6.668, 18.811]]}, "structure_after_r2SCAN": {"cell_angstrom": [10.5, 10.5, 29.0], "elements": "O O O O Si O O Si O Si O Si O O O O O Si Si O O Si Si Si O Si O O O Si O O O Si Si O O O Si O Si O O Si O Si O O Si O O O O O Si O O O O O O Si O Si Si O O O Si O O Si O O Hf O O O O O Hf O Hf Hf O O O Hf Hf O Hf Hf O O Hf Hf O O O O O O O O O Hf O O Hf Hf O O O O O O O Hf O O O Hf Hf Hf O Hf Hf O O O Hf O O O Hf O O O Hf O Hf O Hf O Pr O O Ca O Ca O Ca O Pr O O O O Pr Ca O Pr", "tags": "111010101100111010101010011111110101000001110000000000011001110011110001112212122212112122222111111122121221212212112121112111222212211221112122111111111111111111", "positions_angstrom": [[2.92, 5.143, 11.68], [7.766, 8.119, 9.8], [10.295, 6.67, 11.215], [5.884, 2.443, 5.538], [1.823, 8.357, 14.208], [0.564, 1.267, 5.453], [8.981, 6.094, 14.074], [8.22, 1.629, 8.338], [8.845, 5.89, 9.157], [3.181, 5.918, 10.336], [4.979, 0.571, 7.304], [3.121, 4.092, 7.721], [8.446, 4.952, 11.753], [2.946, 9.003, 9.437], [9.538, 2.597, 14.748], [8.508, 2.124, 5.299], [8.52, 9.675, 11.654], [9.2, 8.319, 5.916], [2.725, 7.785, 8.414], [8.0, 7.351, 5.31], [5.69, 1.056, 9.814], [5.835, 0.018, 8.557], [0.283, 2.627, 15.731], [1.862, 1.843, 8.816], [3.276, 1.653, 5.67], [4.48, 8.864, 10.442], [8.526, 2.066, 9.855], [3.514, 4.868, 9.104], [7.388, 7.275, 12.364], [5.574, 1.18, 16.995], [9.67, 2.24, 12.08], [1.977, 6.74, 9.471], [7.012, 6.582, 7.586], [9.497, 5.469, 10.562], [3.934, 6.487, 6.208], [3.717, 4.939, 19.683], [9.583, 1.3, 7.535], [5.411, 6.386, 5.514], [4.66, 1.943, 6.488], [0.157, 7.94, 5.266], [6.974, 6.236, 5.985], [3.328, 8.868, 14.696], [-0.224, 2.17, 17.192], [9.971, 2.524, 10.564], [1.915, 0.639, 7.724], [9.534, 1.0, 5.932], [1.792, 3.168, 7.853], [2.84, 7.321, 5.349], [8.152, 7.243, 8.547], [7.395, 0.229, 8.15], [2.162, 9.77, 5.463], [4.149, 7.168, 7.65], [7.429, 4.682, 5.667], [3.195, 5.057, 6.433], [1.643, 8.293, 5.846], [0.894, 9.472, 14.992], [4.244, 7.195, 10.618], [9.048, 9.944, 5.664], [7.467, 2.858, 7.58], [1.075, 4.104, 15.444], [10.346, 4.089, 10.305], [7.786, 5.85, 12.987], [4.41, 3.12, 7.577], [1.981, 0.748, 6.078], [4.337, 1.25, 10.771], [3.139, 1.874, 9.822], [5.364, 9.088, 9.019], [3.86, 10.254, 11.198], [7.337, 3.072, 5.972], [9.196, 7.953, 7.518], [1.437, 8.235, 7.443], [7.416, 8.545, 11.348], [8.946, 8.68, 17.535], [2.202, 8.964, 17.375], [1.918, -0.175, 23.115], [0.166, 6.224, 23.539], [1.948, 6.476, 18.473], [1.922, 9.072, 21.531], [6.567, 5.016, 13.63], [5.419, 9.079, 21.527], [8.918, -0.173, 23.113], [5.419, 6.552, 21.728], [9.149, 9.471, 19.35], [5.418, -0.171, 23.112], [1.658, 8.457, 12.625], [1.666, 1.756, 15.319], [5.418, 1.302, 21.722], [8.841, 7.556, 15.621], [7.17, 7.666, 22.011], [7.169, 3.784, 23.484], [5.418, 5.079, 23.116], [0.17, 2.412, 22.013], [3.67, 3.783, 23.488], [0.533, 2.515, 19.875], [9.103, 2.828, 18.882], [2.1, 1.155, 19.317], [7.216, 6.678, 16.185], [3.567, 5.482, 16.537], [1.523, 6.888, 14.831], [4.404, 3.401, 14.955], [0.169, 3.782, 23.484], [8.919, 6.547, 21.718], [2.693, 1.324, 17.46], [7.172, 6.226, 23.538], [7.21, 8.238, 19.798], [7.17, 2.416, 22.01], [1.919, 6.545, 21.725], [7.769, 9.172, 15.085], [3.668, 7.664, 22.015], [3.076, 3.103, 16.322], [7.169, 9.034, 23.486], [0.167, 9.031, 23.482], [0.641, -0.281, 19.29], [1.919, 1.295, 21.723], [1.908, 3.942, 17.79], [3.38, -0.377, 19.581], [3.667, 6.225, 23.543], [5.289, 3.562, 19.429], [8.92, 1.298, 21.724], [4.926, 2.669, 17.491], [3.621, 2.405, 19.941], [1.57, 4.586, 19.586], [3.668, 2.415, 22.013], [4.162, 6.293, 18.28], [7.135, 2.805, 19.85], [1.875, 8.526, 19.277], [1.918, 5.075, 23.116], [5.418, 3.83, 21.529], [3.668, 0.975, 23.539], [3.67, 9.033, 23.488], [2.485, -0.174, 16.015], [7.168, 0.976, 23.537], [8.916, 9.075, 21.528], [5.881, 0.257, 18.291], [5.277, 9.203, 19.376], [8.92, 3.824, 21.527], [0.169, 0.973, 23.542], [0.006, 7.816, 19.881], [1.425, 5.851, 16.516], [10.048, 6.396, 16.81], [8.918, 5.078, 23.11], [5.891, 9.049, 11.446], [0.17, 7.661, 22.01], [1.921, 3.824, 21.532], [6.568, 4.163, 15.986], [8.236, 4.045, 17.602], [5.126, 8.048, 17.713], [8.728, 0.449, 16.351], [3.785, 7.696, 19.879], [4.523, 4.105, 12.851], [8.701, 0.79, 18.758], [7.48, 1.189, 11.838], [4.959, 2.136, 11.941], [0.61, 8.686, 10.79], [10.126, 4.825, 19.316], [0.598, 1.622, 9.816], [4.61, 0.258, 16.02], [5.894, 5.186, 18.335], [5.605, 8.516, 15.509], [10.298, 4.149, 13.306], [6.866, 1.677, 16.18], [8.459, 6.237, 18.587]]}, "notes_on_the_results": {"known_limit": "Where our DFT code holds a lanthanide's 4f shell in the core, it uses pslibrary's PAW files with an added f projector. That projector was set by agreement with VASP, so a repeat in VASP isn't wholly independent. "}, "run_times": ["melt and quench of 2 cells with the learned potential PET-MAD, 64 runs (162 atoms): 2,072 to 5,404 s each on 4 vCPUs (AMD EPYC, Intel Xeon).", "r²SCAN relaxation in our DFT code, 126 runs (162 atoms): 146 to 1,388 s each on 16 vCPUs (AMD EPYC, Intel Xeon).", "HSE06 single point in our DFT code, 4 runs (162 atoms): 453 to 1,267 s each on 16 vCPUs (AMD EPYC, Intel Xeon)."]}